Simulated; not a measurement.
{"material": "amorphous Ga₀.₆Hf₀.₄O₁.₂₄N₀.₃₁ on GaN", "family": "amorphous insulators on GaN and silicon carbide", "design": {"channel": "GaN", "host": "Ga", "guest": "Hf", "share": 0.4, "nitrogen": 0.2}, "what": "one periodic stack of amorphous Ga₀.₆Hf₀.₄O₁.₂₄N₀.₃₁ and GaN(0001), with two interfaces", "formula": "Ga148Hf19H18N136O65", "method": "Quenched from the melt with the learned potential PET-MAD, and partly relaxed in r²SCAN with the channel's inner planes held. The barriers use this stack's line-up, HSE06 edges for the channel, and dielectric-dependent PBE0 edges for the vibrating glass. The channel is two mirrored halves, whose backs are capped with hydrogen and face each other across a gap.", "check_against_measurements": {"summary": "Barriers for holes were compared with 18 photoemission values from three groups, mostly of simple oxides on GaN. A change of insulator within one group's values was 0.63 eV off, against 1.03 eV for predicting no change, but among the metal oxides alone it was hardly better than predicting no change. Barriers for electrons failed the same check (1.6 eV off, no better than no change), and oxynitrides, the interface's own dipole and the other properties are unchecked.", "properties": {"barrier for holes": {"bar": "missed, with an error in a change of 0.63 eV, where 0.5 was allowed and predicting no change gives 1.03", "least_change_taken_as_resolved": "0.65 eV"}}, "failed": {"barrier for electrons": "an error in a change of 1.63 eV, against a bar of 0.50 and 1.60 for predicting no change"}}, "known_limit": "Against 12 measured cases on GaN and SiC, ten of this method's conduction edges were within about 0.8 eV, as often high as low. MgO's was about 3 eV too low, and that of an oxide of Al and Ti 1.5 eV too high. So a change in the barrier for electrons between insulators was no better than predicting none.", "caveats": ["By our own rule, a cell is partly crystallised if its cations' strongest Bragg peak is over half a perfect crystal's. Glassy ones have 0.15 to 0.4 of it, and some lie between.", "The hybrid's gaps of these glasses can miss those of real films by about 2 eV either way. Silica's is 9.9 eV against a measured 8.9 (Afanas'ev and Stesmans, 2000), and MgO's barriers on GaN are 2.3 eV for holes and 0.1 for electrons, against a measured 1.2 and 2.8 (Supardan and colleagues, 2019)."], "against_photoemission": "This very pair wasn't compared. In the check's Ga₂O₃ on GaN, the insulator's conduction edge over the channel's valence edge is 0.38 eV below one group's measured value, and the barrier for holes is within 0.1 eV of one group's measured value. Nitrogen moves the valence edge, and this design may miss by another amount.", "quench_ps": 13.8, "partly_crystallised": false, "strongest_bragg_peak_of_the_cations": 0.31, "barriers_ev": {"electrons": 1.116, "holes": 0.36}, "r2scan_gap_at_one_k_point_ev": 1.375, "largest_force_left_ev_angstrom": 0.082, "structure_from_learned_potential": {"lattice_angstrom": [[9.567, 5.524, 0.0], [-9.567, 5.524, 0.0], [0.0, 0.0, 46.785]], "sites_fractional": [["Ga", 0.9945, 0.4977, 0.6021], ["Ga", 0.1615, 0.8292, 0.597], ["Ga", 0.9978, 0.0011, 0.5962], ["Ga", 0.1663, 0.3337, 0.5989], ["Ga", 0.327, 0.663, 0.6002], ["Ga", 0.3316, 0.1634, 0.6001], ["Ga", 0.4966, 0.4972, 0.6008], ["Ga", 0.6682, 0.8304, 0.5983], ["Ga", 0.5013, 0.9935, 0.6006], ["Ga", 0.6622, 0.331, 0.6018], ["Ga", 0.832, 0.6651, 0.5969], ["Ga", 0.8341, 0.1655, 0.6], ["N", 0.1608, 0.6606, 0.586], ["N", 0.3348, 0.9942, 0.5859], ["N", 0.1669, 0.1679, 0.5853], ["N", 0.3325, 0.4999, 0.5865], ["N", 0.4977, 0.827, 0.5869], ["N", 0.4976, 0.3316, 0.5864], ["N", 0.6622, 0.6624, 0.5852], ["N", 0.83, 1.0, 0.5848], ["N", 0.6652, 0.1643, 0.5874], ["N", 0.8308, 0.496, 0.5863], ["N", 0.9968, 0.8338, 0.5842], ["N", 0.999, 0.3345, 0.5867], ["Ga", 0.1655, 0.6649, 0.5443], ["Ga", 0.3343, 0.9996, 0.5442], ["Ga", 0.1678, 0.1675, 0.5438], ["Ga", 0.3339, 0.5002, 0.5445], ["Ga", 0.4994, 0.8326, 0.5445], ["Ga", 0.5001, 0.3334, 0.5448], ["Ga", 0.6654, 0.6656, 0.5438], ["Ga", 0.8326, 0.0005, 0.5434], ["Ga", 0.6663, 0.1667, 0.545], ["Ga", 0.8332, 0.4986, 0.5445], ["Ga", 0.9997, 0.8333, 0.543], ["Ga", 0.9999, 0.334, 0.5446], ["N", 0.0, 0.5, 0.5305], ["N", 0.1667, 0.8333, 0.5305], ["N", 0.0, 0.0, 0.5305], ["N", 0.1667, 0.3333, 0.5305], ["N", 0.3333, 0.6667, 0.5305], ["N", 0.3333, 0.1667, 0.5305], ["N", 0.5, 0.5, 0.5305], ["N", 0.6667, 0.8333, 0.5305], ["N", 0.5, 0.0, 0.5305], ["N", 0.6667, 0.3333, 0.5305], ["N", 0.8333, 0.6667, 0.5305], ["N", 0.8333, 0.1667, 0.5305], ["Ga", 0.0, 0.5, 0.4887], ["Ga", 0.1667, 0.8333, 0.4887], ["Ga", 0.0, 0.0, 0.4887], ["Ga", 0.1667, 0.3333, 0.4887], ["Ga", 0.3333, 0.6667, 0.4887], ["Ga", 0.3333, 0.1667, 0.4887], ["Ga", 0.5, 0.5, 0.4887], ["Ga", 0.6667, 0.8333, 0.4887], ["Ga", 0.5, 0.0, 0.4887], ["Ga", 0.6667, 0.3333, 0.4887], ["Ga", 0.8333, 0.6667, 0.4887], ["Ga", 0.8333, 0.1667, 0.4887], ["N", 0.1667, 0.6667, 0.475], ["N", 0.3333, 1.0, 0.475], ["N", 0.1667, 0.1667, 0.475], ["N", 0.3333, 0.5, 0.475], ["N", 0.5, 0.8333, 0.475], ["N", 0.5, 0.3333, 0.475], ["N", 0.6667, 0.6667, 0.475], ["N", 0.8333, 1.0, 0.475], ["N", 0.6667, 0.1667, 0.475], ["N", 0.8333, 0.5, 0.475], ["N", 0.0, 0.8333, 0.475], ["N", 1.0, 0.3333, 0.475], ["Ga", 0.1667, 0.6667, 0.4332], ["Ga", 0.3333, 1.0, 0.4332], ["Ga", 0.1667, 0.1667, 0.4332], ["Ga", 0.3333, 0.5, 0.4332], ["Ga", 0.5, 0.8333, 0.4332], ["Ga", 0.5, 0.3333, 0.4332], ["Ga", 0.6667, 0.6667, 0.4332], ["Ga", 0.8333, 1.0, 0.4332], ["Ga", 0.6667, 0.1667, 0.4332], ["Ga", 0.8333, 0.5, 0.4332], ["Ga", 0.0, 0.8333, 0.4332], ["Ga", 1.0, 0.3333, 0.4332], ["N", 0.0, 0.5, 0.4195], ["N", 0.1667, 0.8333, 0.4195], ["N", 0.0, 0.0, 0.4195], ["N", 0.1667, 0.3333, 0.4195], ["N", 0.3333, 0.6667, 0.4195], ["N", 0.3333, 0.1667, 0.4195], ["N", 0.5, 0.5, 0.4195], ["N", 0.6667, 0.8333, 0.4195], ["N", 0.5, 0.0, 0.4195], ["N", 0.6667, 0.3333, 0.4195], ["N", 0.8333, 0.6667, 0.4195], ["N", 0.8333, 0.1667, 0.4195], ["Ga", 0.0, 0.5, 0.3777], ["Ga", 0.1667, 0.8333, 0.3777], ["Ga", 0.0, 0.0, 0.3777], ["Ga", 0.1667, 0.3333, 0.3777], ["Ga", 0.3333, 0.6667, 0.3777], ["Ga", 0.3333, 0.1667, 0.3777], ["Ga", 0.5, 0.5, 0.3777], ["Ga", 0.6667, 0.8333, 0.3777], ["Ga", 0.5, 0.0, 0.3777], ["Ga", 0.6667, 0.3333, 0.3777], ["Ga", 0.8333, 0.6667, 0.3777], ["Ga", 0.8333, 0.1667, 0.3777], ["N", 0.1667, 0.6667, 0.364], ["N", 0.3333, 1.0, 0.364], ["N", 0.1667, 0.1667, 0.364], ["N", 0.3333, 0.5, 0.364], ["N", 0.5, 0.8333, 0.364], ["N", 0.5, 0.3333, 0.364], ["N", 0.6667, 0.6667, 0.364], ["N", 0.8333, 1.0, 0.364], ["N", 0.6667, 0.1667, 0.364], ["N", 0.8333, 0.5, 0.364], ["N", 0.0, 0.8333, 0.364], ["N", 1.0, 0.3333, 0.364], ["H", 0.3333, 1.0, 0.3422], ["H", 0.1667, 0.1667, 0.3422], ["H", 0.3333, 0.5, 0.3422], ["H", 0.5, 0.8333, 0.3422], ["H", 0.6667, 0.6667, 0.3422], ["H", 0.6667, 0.1667, 0.3422], ["H", 0.8333, 0.5, 0.3422], ["H", 0.0, 0.8333, 0.3422], ["H", 1.0, 0.3333, 0.3422], ["Ga", 0.0024, 0.5118, 0.0021], ["Ga", 0.172, 0.8434, 0.0005], ["Ga", 0.0001, 0.0036, 0.0065], ["Ga", 0.1674, 0.3423, 0.0024], ["Ga", 0.3377, 0.6751, 0.0012], ["Ga", 0.3336, 0.1759, 0.9986], ["Ga", 0.5058, 0.507, 0.9997], ["Ga", 0.6649, 0.8423, 0.9988], ["Ga", 0.5002, 0.0131, 0.9962], ["Ga", 0.6696, 0.3399, 0.0017], ["Ga", 0.8361, 0.674, 0.9998], ["Ga", 0.8386, 0.1778, 0.9988], ["N", 0.1727, 0.6772, 0.0147], ["N", 0.337, 0.0123, 0.0131], ["N", 0.1669, 0.1722, 0.0134], ["N", 0.3387, 0.5066, 0.0141], ["N", 0.5015, 0.8459, 0.0129], ["N", 0.4997, 0.3391, 0.0139], ["N", 0.6706, 0.6778, 0.013], ["N", 0.8334, 0.0057, 0.013], ["N", 0.6703, 0.1726, 0.0134], ["N", 0.8345, 0.5083, 0.0146], ["N", 0.0007, 0.8379, 0.0146], ["N", 0.0005, 0.3417, 0.0145], ["Ga", 0.168, 0.6682, 0.056], ["Ga", 0.3352, 0.002, 0.0548], ["Ga", 0.1689, 0.1684, 0.0563], ["Ga", 0.3351, 0.5016, 0.0557], ["Ga", 0.5003, 0.8359, 0.0549], ["Ga", 0.4998, 0.334, 0.0555], ["Ga", 0.6673, 0.6683, 0.0551], ["Ga", 0.8314, 0.0004, 0.0558], ["Ga", 0.6664, 0.1665, 0.0549], ["Ga", 0.8333, 0.5008, 0.056], ["Ga", 1.0, 0.8321, 0.0564], ["Ga", 0.999, 0.3337, 0.0559], ["N", 0.0, 0.5, 0.0692], ["N", 0.1667, 0.8333, 0.0692], ["N", 0.0, 0.0, 0.0692], ["N", 0.1667, 0.3333, 0.0692], ["N", 0.3333, 0.6667, 0.0692], ["N", 0.3333, 0.1667, 0.0692], ["N", 0.5, 0.5, 0.0692], ["N", 0.6667, 0.8333, 0.0692], ["N", 0.5, 0.0, 0.0692], ["N", 0.6667, 0.3333, 0.0692], ["N", 0.8333, 0.6667, 0.0692], ["N", 0.8333, 0.1667, 0.0692], ["Ga", 0.0, 0.5, 0.111], ["Ga", 0.1667, 0.8333, 0.111], ["Ga", 0.0, 0.0, 0.111], ["Ga", 0.1667, 0.3333, 0.111], ["Ga", 0.3333, 0.6667, 0.111], ["Ga", 0.3333, 0.1667, 0.111], ["Ga", 0.5, 0.5, 0.111], ["Ga", 0.6667, 0.8333, 0.111], ["Ga", 0.5, 0.0, 0.111], ["Ga", 0.6667, 0.3333, 0.111], ["Ga", 0.8333, 0.6667, 0.111], ["Ga", 0.8333, 0.1667, 0.111], ["N", 0.1667, 0.6667, 0.1247], ["N", 0.3333, 1.0, 0.1247], ["N", 0.1667, 0.1667, 0.1247], ["N", 0.3333, 0.5, 0.1247], ["N", 0.5, 0.8333, 0.1247], ["N", 0.5, 0.3333, 0.1247], ["N", 0.6667, 0.6667, 0.1247], ["N", 0.8333, 1.0, 0.1247], ["N", 0.6667, 0.1667, 0.1247], ["N", 0.8333, 0.5, 0.1247], ["N", 0.0, 0.8333, 0.1247], ["N", 1.0, 0.3333, 0.1247], ["Ga", 0.1667, 0.6667, 0.1665], ["Ga", 0.3333, 1.0, 0.1665], ["Ga", 0.1667, 0.1667, 0.1665], ["Ga", 0.3333, 0.5, 0.1665], ["Ga", 0.5, 0.8333, 0.1665], ["Ga", 0.5, 0.3333, 0.1665], ["Ga", 0.6667, 0.6667, 0.1665], ["Ga", 0.8333, 1.0, 0.1665], ["Ga", 0.6667, 0.1667, 0.1665], ["Ga", 0.8333, 0.5, 0.1665], ["Ga", 0.0, 0.8333, 0.1665], ["Ga", 1.0, 0.3333, 0.1665], ["N", 0.0, 0.5, 0.1802], ["N", 0.1667, 0.8333, 0.1802], ["N", 0.0, 0.0, 0.1802], ["N", 0.1667, 0.3333, 0.1802], ["N", 0.3333, 0.6667, 0.1802], ["N", 0.3333, 0.1667, 0.1802], ["N", 0.5, 0.5, 0.1802], ["N", 0.6667, 0.8333, 0.1802], ["N", 0.5, 0.0, 0.1802], ["N", 0.6667, 0.3333, 0.1802], ["N", 0.8333, 0.6667, 0.1802], ["N", 0.8333, 0.1667, 0.1802], ["Ga", 0.0, 0.5, 0.2221], ["Ga", 0.1667, 0.8333, 0.2221], ["Ga", 0.0, 0.0, 0.2221], ["Ga", 0.1667, 0.3333, 0.2221], ["Ga", 0.3333, 0.6667, 0.2221], ["Ga", 0.3333, 0.1667, 0.2221], ["Ga", 0.5, 0.5, 0.2221], ["Ga", 0.6667, 0.8333, 0.2221], ["Ga", 0.5, 0.0, 0.2221], ["Ga", 0.6667, 0.3333, 0.2221], ["Ga", 0.8333, 0.6667, 0.2221], ["Ga", 0.8333, 0.1667, 0.2221], ["N", 0.1667, 0.6667, 0.2357], ["N", 0.3333, 1.0, 0.2357], ["N", 0.1667, 0.1667, 0.2357], ["N", 0.3333, 0.5, 0.2357], ["N", 0.5, 0.8333, 0.2357], ["N", 0.5, 0.3333, 0.2357], ["N", 0.6667, 0.6667, 0.2357], ["N", 0.8333, 1.0, 0.2357], ["N", 0.6667, 0.1667, 0.2357], ["N", 0.8333, 0.5, 0.2357], ["N", 0.0, 0.8333, 0.2357], ["N", 1.0, 0.3333, 0.2357], ["H", 0.3333, 1.0, 0.2575], ["H", 0.1667, 0.1667, 0.2575], ["H", 0.3333, 0.5, 0.2575], ["H", 0.5, 0.8333, 0.2575], ["H", 0.6667, 0.6667, 0.2575], ["H", 0.6667, 0.1667, 0.2575], ["H", 0.8333, 0.5, 0.2575], ["H", 0.0, 0.8333, 0.2575], ["H", 1.0, 0.3333, 0.2575], ["Hf", 0.3186, 0.0591, 0.7704], ["O", 0.0287, 0.7051, 0.6958], ["Hf", 0.0335, 0.7435, 0.9339], ["N", 0.0652, 0.0127, 0.8489], ["O", 0.5688, 0.9997, 0.8074], ["O", 0.4954, 0.5011, 0.6411], ["Hf", 0.67, 0.0982, 0.7737], ["Hf", 0.4394, 0.3524, 0.7941], ["O", 0.0934, 0.2844, 0.8161], ["O", 0.4443, 0.7191, 0.9006], ["O", 0.0127, 0.3833, 0.9125], ["N", 0.1771, 0.8443, 0.7579], ["O", 0.7453, 0.2888, 0.7518], ["O", 0.6598, 0.6486, 0.9123], ["O", 0.0455, 0.8667, 0.9043], ["Ga", 0.3337, 0.5298, 0.8824], ["N", 0.0698, 0.1438, 0.918], ["O", 0.2533, 0.9852, 0.8142], ["Hf", 0.606, 0.2464, 0.722], ["O", 0.685, 0.4853, 0.8583], ["O", 0.8185, 0.0444, 0.8313], ["Ga", 0.6564, 0.4977, 0.6547], ["N", 0.6001, 0.576, 0.7928], ["O", 0.6399, 0.146, 0.6883], ["O", 0.2996, 0.1637, 0.8894], ["O", 0.0585, 0.6945, 0.8516], ["N", 0.034, 0.3777, 0.7518], ["Ga", 0.1726, 0.9709, 0.654], ["Hf", 0.4326, 0.007, 0.8321], ["Ga", 0.9117, 0.2315, 0.8307], ["O", 0.5284, 0.3719, 0.746], ["Ga", 0.6729, 0.5522, 0.7573], ["O", 0.4861, 0.1983, 0.7943], ["N", 0.3229, 0.1295, 0.6389], ["Hf", 0.1578, 0.5101, 0.9416], ["Ga", 0.5793, 0.6431, 0.7034], ["O", 0.2403, 0.184, 0.7845], ["N", 0.2845, 0.9289, 0.6832], ["Ga", 0.9801, 0.7836, 0.7677], ["O", 0.8739, 0.5553, 0.9108], ["O", 0.3445, 0.2138, 0.9582], ["O", 0.4712, 0.2542, 0.6927], ["O", 0.9504, 0.8807, 0.737], ["Ga", 0.7945, 0.8997, 0.7319], ["Hf", 0.5121, 0.6739, 0.9372], ["O", 0.8622, 0.18, 0.6398], ["N", 0.2086, 0.5766, 0.8668], ["O", 0.785, 0.4776, 0.8073], ["O", 0.9903, 0.0023, 0.6361], ["O", 0.699, 0.8451, 0.6382], ["O", 0.496, 0.0742, 0.7476], ["O", 0.7535, 0.0018, 0.7548], ["O", 0.3583, 0.2962, 0.8336], ["O", 0.2963, 0.6483, 0.6399], ["Ga", 0.1522, 0.409, 0.7829], ["O", 0.1899, 0.2755, 0.6923], ["O", 0.793, 0.409, 0.7], ["O", 0.75, 0.0722, 0.9082], ["O", 0.944, 0.2548, 0.6897], ["Hf", 0.4682, 0.3033, 0.8717], ["N", 0.8911, 0.3567, 0.8551], ["O", 0.5606, 0.2105, 0.8498], ["Ga", 0.1712, 0.6325, 0.8314], ["O", 0.3382, 0.4606, 0.7788], ["Hf", 0.0333, 0.1775, 0.6633], ["Hf", 0.1457, 0.9075, 0.7144], ["Hf", 0.9067, 0.4392, 0.7744], ["O", 0.6606, 0.3541, 0.9628], ["O", 0.7605, 0.9102, 0.6916], ["Ga", 0.1054, 0.0431, 0.8904], ["O", 0.1643, 0.6766, 0.9153], ["Hf", 0.1447, 0.6658, 0.6653], ["O", 0.8398, 0.1609, 0.96], ["O", 0.0281, 0.5439, 0.9636], ["N", 0.509, 0.0431, 0.9558], ["N", 0.7282, 0.6278, 0.6875], ["O", 0.4125, 0.7465, 0.7627], ["N", 0.1802, 0.5386, 0.6907], ["N", 0.1112, 0.5567, 0.7949], ["O", 0.3144, 0.4613, 0.9201], ["O", 0.544, 0.5355, 0.9605], ["O", 0.8511, 0.6718, 0.9601], ["Ga", 0.0773, 0.3894, 0.7147], ["O", 0.3768, 0.925, 0.8705], ["Ga", 0.9262, 0.1816, 0.9212], ["Hf", 0.7027, 0.5114, 0.9349], ["O", 0.6383, 0.7014, 0.7409], ["Ga", 0.2331, 0.2686, 0.9358], ["Ga", 0.5956, 0.8841, 0.664], ["O", 0.7423, 0.7482, 0.8459], ["Ga", 0.1718, 0.1684, 0.8232], ["N", 0.8589, 0.5936, 0.7517], ["Ga", 0.6553, 0.625, 0.8739], ["Ga", 0.8792, 0.9251, 0.8325], ["Ga", 0.2543, 0.7365, 0.7775], ["Ga", 0.7388, 0.3632, 0.8398], ["O", 0.1574, 0.8663, 0.963], ["O", 0.0405, 0.9622, 0.6829], ["O", 0.8122, 0.6651, 0.636], ["O", 0.4149, 0.4769, 0.7043], ["Ga", 0.8531, 0.5916, 0.7104], ["O", 0.9834, 0.4962, 0.6436], ["O", 0.3453, 0.6548, 0.9614], ["Hf", 0.9943, 0.5109, 0.883], ["N", 0.9309, 0.8043, 0.8058], ["Hf", 0.8127, 0.3077, 0.6653], ["Hf", 0.3168, 0.5053, 0.6681], ["Hf", 0.8443, 0.8246, 0.6623], ["Ga", 0.7624, 0.6333, 0.8165], ["Ga", 0.6633, 0.0347, 0.9422], ["O", 0.1601, 0.3485, 0.9633], ["O", 0.8236, 0.2587, 0.7988], ["Ga", 0.3082, 0.7608, 0.887], ["O", 0.5244, 0.9786, 0.6419], ["N", 0.6619, 0.3345, 0.6426], ["Ga", 0.4996, 0.1992, 0.9434], ["O", 0.4885, 0.7144, 0.6814], ["O", 0.5579, 0.329, 0.9127], ["O", 0.1185, 0.8015, 0.6357], ["O", 0.466, 0.4955, 0.8698], ["O", 0.6401, 0.8519, 0.9586], ["Ga", 0.0846, 0.8569, 0.8333], ["Hf", 0.4553, 0.1016, 0.6646], ["Ga", 0.4895, 0.6485, 0.7746], ["O", 0.1705, 0.3387, 0.6395], ["O", 0.3176, 0.7943, 0.8163], ["O", 0.2634, 0.1099, 0.7312], ["Ga", 0.3443, 0.2864, 0.712]]}, "structure_after_r2scan": {"lattice_angstrom": [[9.567, 5.524, 0.0], [-9.567, 5.524, 0.0], [0.0, 0.0, 46.785]], "sites_fractional": [["Ga", 0.9931, 0.4952, 0.6023], ["Ga", 0.1607, 0.826, 0.5969], ["Ga", 0.9957, 0.998, 0.5967], ["Ga", 0.1649, 0.3305, 0.5992], ["Ga", 0.3263, 0.6604, 0.6001], ["Ga", 0.3297, 0.1599, 0.6008], ["Ga", 0.4962, 0.4948, 0.6006], ["Ga", 0.6671, 0.8278, 0.5985], ["Ga", 0.5004, 0.9903, 0.6006], ["Ga", 0.6606, 0.3274, 0.6018], ["Ga", 0.8312, 0.6624, 0.5971], ["Ga", 0.8327, 0.1629, 0.5997], ["N", 0.16, 0.6575, 0.5859], ["N", 0.334, 0.9916, 0.5859], ["N", 0.165, 0.1647, 0.5856], ["N", 0.3312, 0.4968, 0.5865], ["N", 0.497, 0.8244, 0.5867], ["N", 0.4956, 0.3284, 0.5864], ["N", 0.6617, 0.6605, 0.5852], ["N", 0.8285, 0.9972, 0.5847], ["N", 0.6639, 0.1612, 0.5872], ["N", 0.8297, 0.4935, 0.5862], ["N", 0.9961, 0.8315, 0.5843], ["N", 0.9985, 0.3326, 0.5867], ["Ga", 0.1653, 0.6644, 0.5443], ["Ga", 0.3343, 0.9996, 0.5444], ["Ga", 0.1675, 0.1672, 0.5441], ["Ga", 0.3336, 0.4997, 0.5446], ["Ga", 0.4993, 0.8324, 0.5445], ["Ga", 0.4998, 0.3329, 0.5449], ["Ga", 0.6654, 0.6655, 0.5439], ["Ga", 0.8324, 0.0001, 0.5436], ["Ga", 0.6661, 0.1664, 0.545], ["Ga", 0.8331, 0.4983, 0.5446], ["Ga", 0.9994, 0.8331, 0.5432], ["Ga", 0.0, 0.334, 0.5448], ["N", 0.0, 0.5, 0.5305], ["N", 0.1667, 0.8333, 0.5305], ["N", 0.0, 0.0, 0.5305], ["N", 0.1667, 0.3333, 0.5305], ["N", 0.3333, 0.6667, 0.5305], ["N", 0.3333, 0.1667, 0.5305], ["N", 0.5, 0.5, 0.5305], ["N", 0.6667, 0.8333, 0.5305], ["N", 0.5, 0.0, 0.5305], ["N", 0.6667, 0.3333, 0.5305], ["N", 0.8333, 0.6667, 0.5305], ["N", 0.8333, 0.1667, 0.5305], ["Ga", 0.0, 0.5, 0.4887], ["Ga", 0.1667, 0.8333, 0.4887], ["Ga", 0.0, 0.0, 0.4887], ["Ga", 0.1667, 0.3333, 0.4887], ["Ga", 0.3333, 0.6667, 0.4887], ["Ga", 0.3333, 0.1667, 0.4887], ["Ga", 0.5, 0.5, 0.4887], ["Ga", 0.6667, 0.8333, 0.4887], ["Ga", 0.5, 0.0, 0.4887], ["Ga", 0.6667, 0.3333, 0.4887], ["Ga", 0.8333, 0.6667, 0.4887], ["Ga", 0.8333, 0.1667, 0.4887], ["N", 0.1667, 0.6667, 0.475], ["N", 0.3333, 1.0, 0.475], ["N", 0.1667, 0.1667, 0.475], ["N", 0.3333, 0.5, 0.475], ["N", 0.5, 0.8333, 0.475], ["N", 0.5, 0.3333, 0.475], ["N", 0.6667, 0.6667, 0.475], ["N", 0.8333, 1.0, 0.475], ["N", 0.6667, 0.1667, 0.475], ["N", 0.8333, 0.5, 0.475], ["N", 0.0, 0.8333, 0.475], ["N", 1.0, 0.3333, 0.475], ["Ga", 0.1667, 0.6667, 0.4332], ["Ga", 0.3333, 1.0, 0.4332], ["Ga", 0.1667, 0.1667, 0.4332], ["Ga", 0.3333, 0.5, 0.4332], ["Ga", 0.5, 0.8333, 0.4332], ["Ga", 0.5, 0.3333, 0.4332], ["Ga", 0.6667, 0.6667, 0.4332], ["Ga", 0.8333, 1.0, 0.4332], ["Ga", 0.6667, 0.1667, 0.4332], ["Ga", 0.8333, 0.5, 0.4332], ["Ga", 0.0, 0.8333, 0.4332], ["Ga", 1.0, 0.3333, 0.4332], ["N", 0.0, 0.5, 0.4195], ["N", 0.1667, 0.8333, 0.4195], ["N", 0.0, 0.0, 0.4195], ["N", 0.1667, 0.3333, 0.4195], ["N", 0.3333, 0.6667, 0.4195], ["N", 0.3333, 0.1667, 0.4195], ["N", 0.5, 0.5, 0.4195], ["N", 0.6667, 0.8333, 0.4195], ["N", 0.5, 0.0, 0.4195], ["N", 0.6667, 0.3333, 0.4195], ["N", 0.8333, 0.6667, 0.4195], ["N", 0.8333, 0.1667, 0.4195], ["Ga", 0.0, 0.5, 0.3777], ["Ga", 0.1667, 0.8333, 0.3777], ["Ga", 0.0, 0.0, 0.3777], ["Ga", 0.1667, 0.3333, 0.3777], ["Ga", 0.3333, 0.6667, 0.3777], ["Ga", 0.3333, 0.1667, 0.3777], ["Ga", 0.5, 0.5, 0.3777], ["Ga", 0.6667, 0.8333, 0.3777], ["Ga", 0.5, 0.0, 0.3777], ["Ga", 0.6667, 0.3333, 0.3777], ["Ga", 0.8333, 0.6667, 0.3777], ["Ga", 0.8333, 0.1667, 0.3777], ["N", 0.1667, 0.6667, 0.364], ["N", 0.3333, 1.0, 0.364], ["N", 0.1667, 0.1667, 0.364], ["N", 0.3333, 0.5, 0.364], ["N", 0.5, 0.8333, 0.364], ["N", 0.5, 0.3333, 0.364], ["N", 0.6667, 0.6667, 0.364], ["N", 0.8333, 1.0, 0.364], ["N", 0.6667, 0.1667, 0.364], ["N", 0.8333, 0.5, 0.364], ["N", 0.0, 0.8333, 0.364], ["N", 1.0, 0.3333, 0.364], ["H", 0.3333, 1.0, 0.3422], ["H", 0.1667, 0.1667, 0.3422], ["H", 0.3333, 0.5, 0.3422], ["H", 0.5, 0.8333, 0.3422], ["H", 0.6667, 0.6667, 0.3422], ["H", 0.6667, 0.1667, 0.3422], ["H", 0.8333, 0.5, 0.3422], ["H", 0.0, 0.8333, 0.3422], ["H", 1.0, 0.3333, 0.3422], ["Ga", 0.0044, 0.5083, 0.0017], ["Ga", 0.1738, 0.8407, 0.0005], ["Ga", 0.0012, 0.0016, 0.006], ["Ga", 0.1686, 0.338, 0.0013], ["Ga", 0.3385, 0.6711, 0.0004], ["Ga", 0.3349, 0.1733, 0.9983], ["Ga", 0.5068, 0.5035, 0.9995], ["Ga", 0.666, 0.8386, 0.9987], ["Ga", 0.501, 0.0093, 0.9964], ["Ga", 0.6712, 0.3371, 0.002], ["Ga", 0.8377, 0.6707, 0.9995], ["Ga", 0.8393, 0.1748, 0.9987], ["N", 0.1744, 0.6744, 0.0145], ["N", 0.3382, 0.0102, 0.0133], ["N", 0.1683, 0.1695, 0.0135], ["N", 0.3395, 0.5032, 0.0139], ["N", 0.5022, 0.8418, 0.0128], ["N", 0.5011, 0.3364, 0.014], ["N", 0.6722, 0.6748, 0.013], ["N", 0.8342, 0.003, 0.0131], ["N", 0.6715, 0.1698, 0.0136], ["N", 0.8368, 0.506, 0.0145], ["N", 0.0019, 0.8357, 0.0144], ["N", 0.0024, 0.3386, 0.0142], ["Ga", 0.1683, 0.6678, 0.0557], ["Ga", 0.3353, 0.002, 0.0548], ["Ga", 0.1689, 0.1683, 0.056], ["Ga", 0.3349, 0.501, 0.0554], ["Ga", 0.5, 0.8352, 0.0547], ["Ga", 0.4998, 0.3338, 0.0553], ["Ga", 0.6675, 0.6679, 0.0549], ["Ga", 0.8315, 0.0002, 0.0556], ["Ga", 0.6667, 0.1662, 0.0549], ["Ga", 0.8337, 0.5006, 0.0558], ["Ga", 1.0, 0.8319, 0.0561], ["Ga", 0.9994, 0.3336, 0.0555], ["N", 0.0, 0.5, 0.0692], ["N", 0.1667, 0.8333, 0.0692], ["N", 0.0, 0.0, 0.0692], ["N", 0.1667, 0.3333, 0.0692], ["N", 0.3333, 0.6667, 0.0692], ["N", 0.3333, 0.1667, 0.0692], ["N", 0.5, 0.5, 0.0692], ["N", 0.6667, 0.8333, 0.0692], ["N", 0.5, 0.0, 0.0692], ["N", 0.6667, 0.3333, 0.0692], ["N", 0.8333, 0.6667, 0.0692], ["N", 0.8333, 0.1667, 0.0692], ["Ga", 0.0, 0.5, 0.111], ["Ga", 0.1667, 0.8333, 0.111], ["Ga", 0.0, 0.0, 0.111], ["Ga", 0.1667, 0.3333, 0.111], ["Ga", 0.3333, 0.6667, 0.111], ["Ga", 0.3333, 0.1667, 0.111], ["Ga", 0.5, 0.5, 0.111], ["Ga", 0.6667, 0.8333, 0.111], ["Ga", 0.5, 0.0, 0.111], ["Ga", 0.6667, 0.3333, 0.111], ["Ga", 0.8333, 0.6667, 0.111], ["Ga", 0.8333, 0.1667, 0.111], ["N", 0.1667, 0.6667, 0.1247], ["N", 0.3333, 1.0, 0.1247], ["N", 0.1667, 0.1667, 0.1247], ["N", 0.3333, 0.5, 0.1247], ["N", 0.5, 0.8333, 0.1247], ["N", 0.5, 0.3333, 0.1247], ["N", 0.6667, 0.6667, 0.1247], ["N", 0.8333, 1.0, 0.1247], ["N", 0.6667, 0.1667, 0.1247], ["N", 0.8333, 0.5, 0.1247], ["N", 0.0, 0.8333, 0.1247], ["N", 1.0, 0.3333, 0.1247], ["Ga", 0.1667, 0.6667, 0.1665], ["Ga", 0.3333, 1.0, 0.1665], ["Ga", 0.1667, 0.1667, 0.1665], ["Ga", 0.3333, 0.5, 0.1665], ["Ga", 0.5, 0.8333, 0.1665], ["Ga", 0.5, 0.3333, 0.1665], ["Ga", 0.6667, 0.6667, 0.1665], ["Ga", 0.8333, 1.0, 0.1665], ["Ga", 0.6667, 0.1667, 0.1665], ["Ga", 0.8333, 0.5, 0.1665], ["Ga", 0.0, 0.8333, 0.1665], ["Ga", 1.0, 0.3333, 0.1665], ["N", 0.0, 0.5, 0.1802], ["N", 0.1667, 0.8333, 0.1802], ["N", 0.0, 0.0, 0.1802], ["N", 0.1667, 0.3333, 0.1802], ["N", 0.3333, 0.6667, 0.1802], ["N", 0.3333, 0.1667, 0.1802], ["N", 0.5, 0.5, 0.1802], ["N", 0.6667, 0.8333, 0.1802], ["N", 0.5, 0.0, 0.1802], ["N", 0.6667, 0.3333, 0.1802], ["N", 0.8333, 0.6667, 0.1802], ["N", 0.8333, 0.1667, 0.1802], ["Ga", 0.0, 0.5, 0.2221], ["Ga", 0.1667, 0.8333, 0.2221], ["Ga", 0.0, 0.0, 0.2221], ["Ga", 0.1667, 0.3333, 0.2221], ["Ga", 0.3333, 0.6667, 0.2221], ["Ga", 0.3333, 0.1667, 0.2221], ["Ga", 0.5, 0.5, 0.2221], ["Ga", 0.6667, 0.8333, 0.2221], ["Ga", 0.5, 0.0, 0.2221], ["Ga", 0.6667, 0.3333, 0.2221], ["Ga", 0.8333, 0.6667, 0.2221], ["Ga", 0.8333, 0.1667, 0.2221], ["N", 0.1667, 0.6667, 0.2357], ["N", 0.3333, 1.0, 0.2357], ["N", 0.1667, 0.1667, 0.2357], ["N", 0.3333, 0.5, 0.2357], ["N", 0.5, 0.8333, 0.2357], ["N", 0.5, 0.3333, 0.2357], ["N", 0.6667, 0.6667, 0.2357], ["N", 0.8333, 1.0, 0.2357], ["N", 0.6667, 0.1667, 0.2357], ["N", 0.8333, 0.5, 0.2357], ["N", 0.0, 0.8333, 0.2357], ["N", 1.0, 0.3333, 0.2357], ["H", 0.3333, 1.0, 0.2575], ["H", 0.1667, 0.1667, 0.2575], ["H", 0.3333, 0.5, 0.2575], ["H", 0.5, 0.8333, 0.2575], ["H", 0.6667, 0.6667, 0.2575], ["H", 0.6667, 0.1667, 0.2575], ["H", 0.8333, 0.5, 0.2575], ["H", 0.0, 0.8333, 0.2575], ["H", 1.0, 0.3333, 0.2575], ["Hf", 0.3191, 0.0474, 0.7703], ["O", 0.0266, 0.6914, 0.6962], ["Hf", 0.0398, 0.7336, 0.9339], ["N", 0.0725, 0.0021, 0.8493], ["O", 0.5706, 0.988, 0.8074], ["O", 0.4927, 0.4952, 0.6407], ["Hf", 0.6701, 0.0859, 0.7736], ["Hf", 0.4418, 0.3414, 0.7949], ["O", 0.0941, 0.2717, 0.8159], ["O", 0.4471, 0.7105, 0.9003], ["O", 0.0119, 0.3712, 0.9123], ["N", 0.1784, 0.8317, 0.7576], ["O", 0.7492, 0.2754, 0.7509], ["O", 0.662, 0.6391, 0.9124], ["O", 0.0575, 0.8597, 0.9044], ["Ga", 0.3389, 0.5229, 0.8821], ["N", 0.0601, 0.1269, 0.9185], ["O", 0.2549, 0.9708, 0.8134], ["Hf", 0.6044, 0.238, 0.7226], ["O", 0.6829, 0.4633, 0.8619], ["O", 0.8224, 0.0309, 0.8318], ["Ga", 0.653, 0.4893, 0.6549], ["N", 0.6026, 0.5667, 0.7934], ["O", 0.6368, 0.1375, 0.6878], ["O", 0.299, 0.1781, 0.8952], ["O", 0.0575, 0.6805, 0.8513], ["N", 0.0368, 0.3666, 0.7515], ["Ga", 0.1697, 0.9579, 0.6541], ["Hf", 0.4328, 0.993, 0.8318], ["Ga", 0.9124, 0.2185, 0.8307], ["O", 0.5324, 0.3617, 0.7467], ["Ga", 0.6741, 0.5421, 0.7579], ["O", 0.4867, 0.186, 0.7945], ["N", 0.317, 0.1198, 0.6393], ["Hf", 0.1596, 0.4955, 0.9412], ["Ga", 0.5724, 0.6276, 0.704], ["O", 0.2431, 0.174, 0.7846], ["N", 0.2819, 0.9137, 0.6826], ["Ga", 0.9826, 0.7718, 0.7675], ["O", 0.8778, 0.5472, 0.911], ["O", 0.3457, 0.2054, 0.9583], ["O", 0.4646, 0.2404, 0.6932], ["O", 0.948, 0.8656, 0.7366], ["Ga", 0.7929, 0.8864, 0.732], ["Hf", 0.515, 0.6658, 0.9369], ["O", 0.8589, 0.1749, 0.6391], ["N", 0.2108, 0.5664, 0.8669], ["O", 0.7843, 0.4651, 0.8084], ["O", 0.9814, 0.9963, 0.6363], ["O", 0.6931, 0.8363, 0.6383], ["O", 0.4965, 0.0642, 0.7475], ["O", 0.752, 0.9872, 0.7551], ["O", 0.3597, 0.2811, 0.8345], ["O", 0.2974, 0.6437, 0.6396], ["Ga", 0.1531, 0.3967, 0.7828], ["O", 0.1717, 0.2547, 0.6947], ["O", 0.7871, 0.4006, 0.6998], ["O", 0.7449, 0.0612, 0.9083], ["O", 0.9366, 0.2467, 0.6893], ["Hf", 0.4706, 0.2952, 0.8725], ["N", 0.8922, 0.344, 0.855], ["O", 0.556, 0.1958, 0.8507], ["Ga", 0.1711, 0.6184, 0.8313], ["O", 0.3402, 0.4494, 0.7796], ["Hf", 0.0255, 0.1693, 0.663], ["Hf", 0.1441, 0.8931, 0.7146], ["Hf", 0.9065, 0.425, 0.7743], ["O", 0.6636, 0.3473, 0.9632], ["O", 0.7609, 0.9029, 0.6918], ["Ga", 0.1045, 0.0334, 0.8908], ["O", 0.1677, 0.665, 0.9153], ["Hf", 0.1442, 0.6591, 0.6658], ["O", 0.8371, 0.1547, 0.96], ["O", 0.0327, 0.5341, 0.9633], ["N", 0.5084, 0.0348, 0.9562], ["N", 0.7237, 0.6176, 0.6879], ["O", 0.4137, 0.7346, 0.7627], ["N", 0.1758, 0.5251, 0.6896], ["N", 0.1113, 0.5436, 0.7949], ["O", 0.3166, 0.4509, 0.9193], ["O", 0.547, 0.529, 0.9606], ["O", 0.8554, 0.664, 0.9601], ["Ga", 0.0792, 0.3729, 0.7143], ["O", 0.3695, 0.9145, 0.8705], ["Ga", 0.9223, 0.1714, 0.9211], ["Hf", 0.707, 0.5035, 0.9349], ["O", 0.6361, 0.6879, 0.7411], ["Ga", 0.2382, 0.2529, 0.9318], ["Ga", 0.5916, 0.8761, 0.6643], ["O", 0.7548, 0.7342, 0.8465], ["Ga", 0.1732, 0.1577, 0.8233], ["N", 0.859, 0.5813, 0.752], ["Ga", 0.6611, 0.612, 0.8741], ["Ga", 0.8855, 0.9139, 0.8329], ["Ga", 0.2551, 0.7234, 0.7776], ["Ga", 0.7367, 0.3482, 0.8407], ["O", 0.1619, 0.8577, 0.963], ["O", 0.0368, 0.9433, 0.6823], ["O", 0.808, 0.6579, 0.636], ["O", 0.4081, 0.4604, 0.703], ["Ga", 0.85, 0.5823, 0.7107], ["O", 0.9794, 0.4902, 0.6433], ["O", 0.3475, 0.6447, 0.9611], ["Hf", 0.9942, 0.4986, 0.8826], ["N", 0.9372, 0.7971, 0.8054], ["Hf", 0.8096, 0.3014, 0.6655], ["Hf", 0.3177, 0.5013, 0.6671], ["Hf", 0.8401, 0.816, 0.6627], ["Ga", 0.7696, 0.6263, 0.8155], ["Ga", 0.661, 0.0248, 0.9425], ["O", 0.1612, 0.3365, 0.9625], ["O", 0.8237, 0.2453, 0.7987], ["Ga", 0.3089, 0.7506, 0.887], ["O", 0.5227, 0.9716, 0.6416], ["N", 0.656, 0.3251, 0.6423], ["Ga", 0.5015, 0.1924, 0.944], ["O", 0.4872, 0.706, 0.682], ["O", 0.5621, 0.3198, 0.9132], ["O", 0.1144, 0.7909, 0.6351], ["O", 0.4711, 0.4883, 0.869], ["O", 0.641, 0.844, 0.9586], ["Ga", 0.0892, 0.8451, 0.8334], ["Hf", 0.4522, 0.0924, 0.6649], ["Ga", 0.4896, 0.6365, 0.7752], ["O", 0.1687, 0.33, 0.6398], ["O", 0.3186, 0.7807, 0.8164], ["O", 0.26, 0.0954, 0.7312], ["Ga", 0.3325, 0.2689, 0.7113]]}, "definitions": "The barrier for holes is the channel's valence edge less the insulator's, and that for electrons is the insulator's conduction edge less the channel's. By our own rule, the glass's valence edge passes over one filled level for every 20 anions, which in oxides usually puts it 0.2 to 0.7 eV under the highest, and with nitrogen can put it further. Its conduction edge passes over up to as many empty levels that are spread over fewer than ten atoms.", "run_times": ["r²SCAN and HSE06 on the channel's crystal (4 atoms): 11 s on 16 vCPUs (Intel Xeon).", "melt, quench and vibrations of the glass with PET-MAD, 6 runs (115 atoms): 1,397 to 2,280 s each on 4 vCPUs (AMD EPYC, Intel Xeon).", "r²SCAN relaxation of the glass in the DFT code, 6 runs (115 atoms): 350 to 626 s each on 16 vCPUs (Intel Xeon).", "levels of the glass in the DFT code, once with HSE06 and twice with dielectric-dependent PBE0, 6 runs (115 atoms): 727 to 950 s each on 16 vCPUs (Intel Xeon).", "melt and quench of the insulator on the channel with PET-MAD, 10 runs (296 atoms): 914 to 2,823 s each on 16 vCPUs (AMD EPYC, Intel Xeon).", "r²SCAN relaxation of the stack in the DFT code, 10 runs (386 atoms): 538 to 1,418 s each on 16 vCPUs (Intel Xeon)."]}